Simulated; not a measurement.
{"formula": "Cr2N", "space_group": "P-31m", "property": "relaxed structure and ground state", "method": {"name": "SCAN", "program": "VASP 6.6.1", "in_general": "The crystal is relaxed with density functional theory in VASP, a plane-wave PAW code, using SCAN, a meta-GGA functional, with spin. DFT starts from a learned potential's guess (PET-MAD or PET-OMat) where that lies near the starting structure, and from the starting structure too where the guess goes far. A few collinear magnetic orders are tried wherever a moment survives, and the relaxation keeps the starting symmetry unless such an order lowers it. All this is at 0 K, for perfectly ordered crystals, without zero-point energy, spin–orbit coupling, a Hubbard U or long-range dispersion forces. VASP gives the energies, forces and stresses, and our own optimiser moves the atoms and the cell, with the stress corrected for the finite cutoff."}, "values": {"volume_Å3_per_atom": 10.13, "density_g_per_cm3": 6.45, "formation_energy_eV_per_atom": -0.422, "band_gap_eV": 0.0, "magnetic_order": "antiferromagnetic", "net_spin_moment_μB_per_formula_unit": 0.0, "largest_atomic_spin_moment_μB": 1.91}, "structure": {"cell": {"a": 4.828, "c": 4.516}, "sites": [["Cr", "6k", 0.3362, 0, 0.2441], ["N", "1a", 0, 0, 0], ["N", "2d", "1/3", "2/3", 0.5]], "relaxed_in": "SCAN", "starting_structure": "a measured one from the Crystallography Open Database", "before_relaxation": {"space_group": "P-31m", "cell": {"a": 4.811, "c": 4.477}, "sites": [["Cr", "6k", 0.333, 0, 0.2491], ["N", "1a", 0, 0, 0], ["N", "2d", "1/3", "2/3", 0.5]]}}, "measured": ["Measured at an unlisted temperature: a = 4.811 Å and c = 4.477 Å (Cabana et al., Inorganic Chemistry, 2004; COD 4311894). The relaxed volume is 1.6% larger. In the measured cell, the relaxed fractional coordinates put every atom within 0.03 Å of its measured place."], "notes_on_the_results": {"notes": ["Relaxed Cr₂N: space group P-31m, 9 atoms in the primitive cell, 10.13 Å³ per atom, 6.45 g/cm³", "Neighbours: Cr has 3 N (1 at 1.96 and 2 at 1.98 Å) and 12 Cr at 2.71 to 2.82 Å. N1 has 6 Cr at 1.96 Å [NCr₆ octahedron]. N2 has 6 Cr at 1.98 Å [NCr₆ octahedron].", "Formation energy: −0.422 eV per atom, from antiferromagnetic bcc Cr (space group Im-3m) and N₂ molecules.", "Magnetism: antiferromagnetic, with no net moment. Spins are opposed in 2/3 of the Cr–Cr pairs at 2.71 Å and in 2/3 at 2.74 Å. The spins form alternating (100) layers, 1.4 Å apart. The pairs that N bridges at over 140° are Cr–N–Cr at 3.92 Å (180°) and 3.95 Å (179°), all parallel. The moments within atomic spheres, whose radii are about 0.4 of each atom's shortest bond and so grow with it, are Cr ±1.91 and ±1.61; N1 ±0.14; N2 ±0.09 μB.", "This is the lowest state found from 30 collinear starts. On one structure close to the final one, rougher runs with fewer k-points give the states these energies in meV per Cr, by the share of Cr–Cr pairs that are opposed: this order (2/3 at 2.71 Å, 2/3 at 2.74 Å, 2/3 at 2.81 Å, none at 3.92 Å and none at 3.95 Å), −241; all at 2.71 Å, 1/3 at 2.74 Å, 3/5 at 2.81 Å, all at 3.92 Å and 1/3 at 3.95 Å, −156; none at 2.71 Å, 2/3 at 2.74 Å, 53% at 2.81 Å, none at 3.92 Å and 2/3 at 3.95 Å, −140; none at 2.71 Å, none at 2.74 Å, 3/5 at 2.81 Å, none at 3.92 Å and all at 3.95 Å (1.2 μB on Cr), −48; parallel (1.0 μB on Cr), 0; all at 2.71 Å, all at 2.74 Å, 3/5 at 2.81 Å, all at 3.92 Å and all at 3.95 Å (1.0 μB on Cr), +62. With each relaxed and with the full k-points, this state lies 215 meV per Cr below parallel spins. The list leaves out further states, from −33 up.", "This order strains the crystal by up to 1.2% and shifts atoms by up to 0.08 Å, which is averaged out in the structure above. Before that averaging, 2/3 of Cr has 3 N (1 at 1.96, 1 at 1.98 and 1 at 1.99 Å) and 1/3 has 3 N at 1.96 Å.", "Band gap (SCAN): none, so it is a metal. The density of states at the Fermi level, averaged over about 0.1 eV, is 0.42 per eV per atom."]}, "run_times": {"this_calculation": ["VASP, SCAN single point, 15 runs (9 atoms, light settings): from 4.4 min (7×7×7 k-mesh) to 28 min (7×7×7 k-mesh, spin-polarised) on 4 vCPUs, summing to 3.2 h.", "VASP, SCAN single point, 26 runs (spin-polarised): from 6.0 min to 1.8 h (both of those: 9 atoms, 7×7×7 k-mesh, light settings) on 16 vCPUs, summing to 9.4 h.", "The learned potential PET-OMat, finite-difference Hessian to precondition DFT's relaxation, 7 runs: from 6 s to 13 s (both of those: 9 atoms) on 4 vCPUs, summing to 60 s.", "VASP, SCAN relaxation, 5 runs (9 atoms, spin-polarised): from 24 min (7×7×7 k-mesh, 5 steps) to 63 min (252 k-points, 9 steps) on 16 vCPUs, summing to 3.4 h.", "VASP, SCAN relaxation, 2 runs (18 atoms, spin-polarised): 53 min (120 k-points, 7 steps) and 63 min (150 k-points, 6 steps) on 32 vCPUs.", "VASP, SCAN single point with band energies (18 atoms, 240 k-points, bands at 186 k-points, spin-polarised): 34 min on 32 vCPUs (Intel Xeon).", "Together these used 298 vCPU-hours."]}}